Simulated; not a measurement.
{"step": "SiCl2I* → SiClI* + Cl*", "face": "IrSi(011)", "about": "Part of a network of reactions for the thermal atomic layer deposition of IrSi on itself. The slab was cut from the crystal at rev-vdW-DF2's lattice (a = 5.556, b = 3.295, c = 6.265 Å), and is 7.4 Å thick, with its lowest 50% of atoms held and Si outermost. In rev-vdW-DF2 it had the lowest surface energy, by only 1 to 3%, of 38 endings of 9 low-index faces that aren't polar, each in its smallest cell, at chemical potentials midway between those of the film's equilibria with its two neighbouring solids. In rev-vdW-DF2's tests of this slab with Cl, CO and an adatom, a finer k-mesh than the energies' moved an energy of adsorption by up to 0.03 eV (1.6%), and more held layers by 0.07 eV (4.1%), where the percentages are of those energies' mean size.", "method": "Plane-wave PAW DFT in our DFT code. rev-vdW-DF2 made the structures and vibrations, from starts that learned potentials proposed, and r²SCAN+rVV10, optB88-vdW and RPBE are single points on those structures. optB88-vdW is close kin to rev-vdW-DF2, so their agreement shows little, and RPBE has no dispersion, so it binds large fragments too weakly. A star marks what is adsorbed. Each fragment is alone in its cell on a clean face, where a film that grows is crowded and rough. Energies are electronic, with no zero-point energy unless they say so. The slab is Ir48Si48, with its lowest 48 atoms held, in a cell of 1.57 nm² by 22.5 Å, with a dipole correction. Its k-mesh is 2×2 shifted for structures and 2×2 shifted for energies, which are extrapolated from a Gaussian smearing of 0.2 eV. Each energy had a search for lower electronic states. rev-vdW-DF2's also tested for a magnet, and the other methods have spin only where it found one. Wavenumbers are with the slab held still, so by the reduced mass the stretch of a bond to one of its atoms is too low, by up to about half where that atom is much the lighter. Reactants and products are each at their lowest found, and apart, from runs that aren't among those timed here. Atoms count as bonded within 1.22 times the sum of their covalent radii plus 0.1 Å, and hollows of different stacking aren't told apart.", "search": "The learned potential PET-MAD began 18 scans and 40 guesses with the bonds half made, and refined the lowest, which it also tried at 24 other places. Another learned potential climbed from 32 copies of the lowest tops. DFT tried 3 of the lowest paths, and a lower one may exist. Moves between sites and conformers are taken to be faster than the step. One calculator jumped between all these structures, which is the likely cause of any warning on its trajectory's energy.", "known_errors": ["Against 15 barriers of small molecules on Ru, Rh, Ir and NiAl, derived from measurements (three are those of functionals that match molecular beams, one of them RPBE), the mean absolute error was 0.41 eV (46% of the mean size) in rev-vdW-DF2, 0.50 (55%) in r²SCAN+rVV10, 0.35 (39%) in optB88-vdW and 0.16 (18%) in RPBE. On average rev-vdW-DF2 put the 7 from the gas 0.56 eV (77%) too low, the 5 splittings on the surface 0.29 eV (31%) too low and the 3 recombinations 0.28 eV (22%) too high. In rev-vdW-DF2, 29 differences between them of over 0.2 eV (0.87 on average) were 58% off, and 86% had the right sign. So rev-vdW-DF2 missed our pass mark (0.2 eV and 25%, with differences under 50% off and 85% right in sign). RPBE met it. Trends between faces are barely tested. No measured case had a halogen, a precursor or a large ligand, or was on Mo or a silicide.", "A random 162 steps were searched again on PET-MAD alone, about three times as hard and from another seed. In rev-vdW-DF2 its top was over 0.1 eV lower (about 14% of a typical barrier) in 24, and that much higher in 11. Only 10 of the lower ones were converged saddles that lead to the products, and those were at most 0.5 eV lower.", "As a test of the program alone, VASP made r²SCAN+rVV10 single points on the same structures for 1099 steps of smaller fragments without spin. Its barriers differed from our DFT code's by a mean 0.004 eV (0.6% of their mean size), and by at most 0.03."], "outcome": "The top is a saddle that was converged on DFT's forces, with a negative curvature along its mode. DFT relaxations from its two sides gave the structures before and after it. Those could stop at 0.05 eV/Å, so either may be a shelf and no true minimum.", "top_above_the_reactants_eV": {"rev-vdW-DF2": 0.06, "r²SCAN+rVV10": 0.07, "optB88-vdW": 0.12, "RPBE": 0.14, "range": "0.08 eV, of values near zero (0.06 eV without RPBE)"}, "reaction_energy_eV": {"rev-vdW-DF2": -0.74, "r²SCAN+rVV10": -0.85, "optB88-vdW": -0.67, "RPBE": -0.82, "range": "0.18 eV, 23% of their mean size (0.18 eV without RPBE)", "signs": "agree"}, "rates": {"about": "By transition-state theory, at kT/h over the highest in free energy of the top and the two sides, with no tunnelling, diffusion or count of equivalent paths. Where two fragments meet, a constant is per site, and is to be multiplied by both coverages. The adsorbate's atoms vibrate harmonically on a rigid slab, with imaginary modes and those under 50 cm⁻¹ raised to that, which understates the entropy of what is loosely bound.", "°C": [200, 300, 400], "forward": {"rev-vdW-DF2_zero_point_change_to_the_top_eV": -0.02, "rev-vdW-DF2_prefactor_over_the_top_at_300_°C_per_s": "3.7e+12", "log10_rate_constant_per_s": {"rev-vdW-DF2": [12.1, 12.2, 12.3], "r²SCAN+rVV10": [11.9, 12.1, 12.1], "optB88-vdW": [11.4, 11.6, 11.8], "RPBE": [11.3, 11.5, 11.7], "range": [0.8, 0.7, 0.6], "range_without_RPBE": [0.7, 0.6, 0.5]}}, "backward": {"rev-vdW-DF2_zero_point_change_to_the_top_eV": -0.01, "rev-vdW-DF2_prefactor_over_the_top_at_300_°C_per_s": "3.0e+12", "log10_rate_constant_per_s": {"rev-vdW-DF2": [4.1, 5.6, 6.6], "r²SCAN+rVV10": [2.7, 4.4, 5.6], "optB88-vdW": [4.1, 5.6, 6.6], "RPBE": [2.4, 4.1, 5.4], "range": [1.7, 1.5, 1.2], "range_without_RPBE": [1.4, 1.2, 1.0]}}}, "in_rev-vdW-DF2": {"apart": {"SiCl2I*": "Si to 1 Ir; I to 1 Si", "Cl*": "Cl to 1 Si", "SiClI*": "Si to 2 Ir; I to 1 Si"}, "along_the_path": {"before": {"eV_against_the_top_on_the_structures_mesh": -0.06, "parting_Si2–Cl3_Å": 2.11, "bonded": "Si to 1 Ir; I to 1 Si"}, "top": {"eV_against_the_top_on_the_structures_mesh": 0.0, "parting_Si2–Cl3_Å": 2.35, "bonded": "Si to 2 Ir; Cl to 1 Si; I to 1 Si"}, "after": {"eV_against_the_top_on_the_structures_mesh": -0.74, "parting_Si2–Cl3_Å": 4.0, "bonded": "Si to 2 Ir; Cl to 1 Si; I to 1 Si"}}, "at_the_top": {"bonds_to_the_slab_Å": {"Si2–Ir(s)": [2.28, 2.96], "Cl3–Si(s)": [2.43], "I4–Si(s)": [2.88]}, "own_bonds_Å": {"Cl1–Si2": 2.09, "Si2–Cl3": 2.35, "Si2–I4": 2.6}, "bader_charge_e": 0.09, "bader_charges_e": {"Cl1": -0.72, "Si2": 1.78, "Cl3": -0.66, "I4": -0.31}, "work_function_eV": {"clean": 4.95, "with_it": 4.87}, "d_band_centre_of_the_bonded_atoms_when_clean_eV": -2.11, "largest_move_of_a_slab_atom_Å": 0.14, "wavenumbers_cm-1": "7i 32 33 59 88 106 123 134 190 256 371 510", "structure_Å": "Cl1 0.00 0.00 2.75; Si2 0.92 1.36 1.46; Cl3 3.06 1.31 2.43; I4 0.26 3.60 2.60; Ir(s) 1.44 0.86 -0.70; Ir(s) -1.16 1.87 -0.57; Si(s) 3.78 1.20 0.10; Si(s) -0.93 4.18 0.04"}}, "run_times": ["a search for a fragment's poses with the learned potential PET-MAD (100 atoms): 381 s on 16 vCPUs (Intel Xeon).", "a search for a step's saddles with the learned potential PET-MAD (100 atoms): 1,815 s on 16 vCPUs (Intel Xeon).", "rev-vdW-DF2 search for a saddle and its ends in our DFT code, with the learned potential PET-MAD choosing the steps (100 atoms): 999 s on 16 vCPUs (AMD EPYC).", "rev-vdW-DF2 relaxation of a slab in our DFT code (96 atoms): 55 s on 16 vCPUs (AMD EPYC).", "rev-vdW-DF2 single point on a slab in our DFT code, with a search for lower electronic states, 3 runs (96 to 100 atoms): 24 to 275 s each on 16 vCPUs (AMD EPYC, Intel Xeon).", "r²SCAN+rVV10 single point on a slab in our DFT code, with a search for lower electronic states, 2 runs (96 to 100 atoms): 126 to 420 s each on 16 vCPUs (AMD EPYC, Intel Xeon).", "optB88-vdW single point on a slab in our DFT code, with a search for lower electronic states, 2 runs (96 to 100 atoms): 24 to 51 s each on 16 vCPUs (AMD EPYC, Intel Xeon).", "RPBE single point on a slab in our DFT code, with a search for lower electronic states, 2 runs (96 to 100 atoms): 22 to 69 s each on 16 vCPUs (AMD EPYC, Intel Xeon).", "searches for saddles and their ends with a learned potential, and not DFT (100 atoms): 14 s on one shared H100.", "rev-vdW-DF2 force constants of an adsorbate by finite differences in our DFT code (100 atoms): 433 s on 16 vCPUs (AMD EPYC)."]}